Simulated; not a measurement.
{"formula": "Mg2Pd9As", "space_group": "P4/mmm", "property": "plasma frequency and Fermi velocity", "method": {"name": "r²SCAN", "program": "The DFT code and BoltzTraP2 26.3.1", "known_error": "In our tests on 28 metals, its plasma frequencies missed the measured ones by 13% in the median and were mostly too high, most of all in the magnets Fe and FeSn, at 1.7 and 2.6 times the measured."}, "notes": ["BoltzTraP2 interpolated the bands from 1800 irreducible k-points. The sums over the Fermi surface are at 300 K, without spin–orbit coupling. The plasma frequency is Drude's, unscreened. All electrons are taken to have one mean free path λ, which isn't calculated. Correlations that make electrons heavier are left out."], "structure": {"cell": {"a": 3.915, "c": 11.852}, "sites": [["Mg", "2g", 0, 0, 0.3346], ["Pd", "1c", 0.5, 0.5, 0], ["Pd", "2e", 0, 0.5, 0.5], ["Pd", "2h", 0.5, 0.5, 0.3315], ["Pd", "4i", 0, 0.5, 0.1639], ["As", "1a", 0, 0, 0]], "relaxed_in": "r²SCAN", "starting_structure": "a calculated one from the Alexandria database"}, "values": {"plasma_frequency_eV": 4.05, "rms_fermi_velocity_1e5_m_per_s": 3.49, "resistivity_times_mean_free_path_1e-16_ohm_m2": 12.7, "lowest_plasma_frequency_eV": 4.04, "highest_plasma_frequency_eV": 4.06, "resistivity_times_mean_free_path_along_best_axis_1e-16_ohm_m2": 11.8, "resistivity_times_mean_free_path_along_worst_axis_1e-16_ohm_m2": 13.1}, "ground_state": {"method": "r²SCAN", "program": "dft", "energy_above_hull_meV_per_atom": 86, "magnetic_order": "none"}, "notes_on_the_results": {"notes": ["The plasma frequency is 4.04 eV in the ab plane and 4.06 along c, with a root mean square of 4.05. On their own k-mesh, these sums have 0.78 states per eV and atom at the Fermi level.", "The resistivity times λ is 13.1 × 10⁻¹⁶ Ω m² in the ab plane and 11.8 along c, with a harmonic mean of 12.7."]}, "run_times": {"this_property": ["r²SCAN single point with band energies (12 atoms, 256 k-points, bands at 56 k-points): 15 s on 4 vCPUs (AMD EPYC).", "r²SCAN single point with band energies, 10 runs (12 atoms, 256 k-points): from 10 s (bands at 300 k-points) to 62 s (bands at 320 k-points) on 16 vCPUs, summing to 4.0 min.", "BoltzTraP2, band interpolation and Boltzmann transport, 5 runs (12 atoms): from 5 s (10 bands, 56 irreducible k-points) to 29 s (10 bands, 1,800 irreducible k-points) on 4 vCPUs (AMD EPYC), summing to 55 s.", "Together these used 69 vCPU-minutes."]}}